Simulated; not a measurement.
{"formula": "Ti8V2Fe", "space_group": "C2/m", "property": "relaxed structure and formation energy", "method": {"name": "r²SCAN", "program": "dft", "known_error": "On magnetic metals in our tests, it missed measured formation enthalpies by 0.08 eV per atom and volumes by 2% on average. Its competing phases and elements may have used any of our builds. Put on one zero, their energies agreed within 0.13 meV per atom in nine of ten, but about one magnetic run in fifty ended in another state."}, "notes": ["A learned potential took the relaxation's first steps, and DFT finished it. No distortion of lower symmetry was looked for, except any that an order of spins or orbitals brings, so the crystal may be unstable against one.", "The hull is built from a list of measured and predicted phases of these elements, in the same method. Most of those were relaxed by a learned potential and then loosely by DFT, which in a few left the potential's cell as it was.", "In our tests the cohesive energies of 22 transition metals missed by 0.4 eV per atom on average, and a compound carries its elements' errors in proportion.", "The states at the Fermi level are averaged over about 0.1 eV.", "A label such as Ti1 counts that element's sites, in the structure's order.", "The formation energy is relative to ω-Ti (lower in r²SCAN than its usual form), bcc V and ferromagnetic bcc Fe.", "Our list of phases has no other structure of this formula, so none was compared.", "r²SCAN puts the magnetic metals Cr, Fe and Co too low in energy beside many of their compounds, so one that has been made can seem unstable, most of all where that element is among its competing phases. In our tests, the formation energies of CoSb, Co₂P, Zr₂Co, HfCo₂, FeGe, FeSi and Cr₃Si lay about 0.1 to 0.2 eV per atom above measured ones, but those of Pt's alloys with Cr or Fe (CrPt₃, FePt, FePt₃ and Fe₃Pt) lay about as far below.", "r²SCAN can give a metal moments that are too large, or that the real one lacks, and can choose the wrong order."], "structure": {"cell": {"a": 14.409, "b": 4.404, "c": 5.921, "beta": 106.73}, "sites": [["Ti", "4i", 0.1047, 0, 0.4163], ["Ti", "4i", 0.1517, 0, 0.9102], ["Ti", "4i", 0.3244, 0, 0.7954], ["Ti", "4i", 0.4796, 0, 0.241], ["V", "4i", 0.2978, 0, 0.3363], ["Fe", "2a", 0, 0, 0]], "relaxed_in": "r²SCAN", "before_relaxation": {"source": "a calculated one from the Alexandria database", "space_group": "C2/m", "cell": {"a": 14.23, "b": 4.307, "c": 5.958, "beta": 106.68}, "sites": [["Ti", "4i", 0.1054, 0, 0.438], ["Ti", "4i", 0.1568, 0, 0.9227], ["Ti", "4i", 0.3207, 0, 0.7723], ["Ti", "4i", 0.4794, 0, 0.2347], ["V", "4i", 0.3016, 0, 0.327], ["Fe", "2a", 0, 0, 0]]}}, "values": {"formation_energy_eV_per_atom": 0.034, "energy_above_hull_meV_per_atom": 80, "cohesive_energy_eV_per_atom": 4.65, "band_gap_eV": 0.0, "states_at_fermi_level_per_eV_per_atom": 0.67, "unenhanced_sommerfeld_coefficient_mJ_per_K2_per_mol_of_atoms": 1.58, "density_g_per_cm3": 4.99, "volume_Å3_per_atom": 16.36, "magnetic_order": "ferrimagnetic", "kind_of_order_is_decided_in_this_method": true, "net_moment_μB_per_formula_unit": 0.75, "dimensions_of_bonding": 3, "is_polar": false, "nearest_neighbours_Å": {"Ti–Fe": 2.39, "Ti–V": 2.63}, "neighbours": {"Ti1": "1 Fe at 2.49 Å, 3 V (2 at 2.79 and 1 at 2.95 Å) and 10 Ti (5 at 2.81 to 2.86 and 5 at 3.26 to 3.44 Å)", "Ti2": "1 Fe at 2.39 Å, 7 Ti (6 at 2.76 to 2.87 and 1 at 3.26 Å) and 3 V (1 at 2.78 and 2 at 2.85 Å)", "Ti3": "4 V (1 at 2.63, 2 at 2.79 and 1 at 3.33 Å), 8 Ti (7 at 2.76 to 2.93 and 1 at 3.31 Å) and 2 Fe at 3.31 Å", "Ti4": "2 Fe at 2.69 Å, 1 V at 2.83 Å and 10 Ti at 2.85 to 3.44 Å", "V": "11 Ti (10 at 2.63 to 2.95 and 1 at 3.33 Å)", "Fe": "8 Ti (2 at 2.39, 2 at 2.49 and 4 at 2.69 Å) [cube]"}, "shortest_distances_of_other_pairs_Å": {"V–V": 3.47}, "lowest_mixture_of_other_formulas": [{"formula": "Ti", "share_of_atoms": 0.545}, {"formula": "TiV2", "space_group": "I4/mmm", "share_of_atoms": 0.273, "formation_energy_eV_per_atom": -0.016, "structure_is_from": "Alexandria"}, {"formula": "TiFe", "space_group": "Pm-3m", "share_of_atoms": 0.182, "formation_energy_eV_per_atom": -0.228, "structure_is_from": "the Materials Project"}], "energy_above_that_mixture_meV_per_atom": 80}, "run_times": {"relaxation_and_ground_state": ["The learned potential PET-OMat, first guess at the structure, which DFT may not use (11 atoms): 11 s on 4 vCPUs (AMD EPYC).", "r²SCAN single point (11 atoms, 72 k-points, spin-polarised): 48 s on 4 vCPUs (AMD EPYC).", "r²SCAN single point, 2 runs (11 atoms, spin-polarised, light settings): 2.0 min (240 k-points) and 3.3 min (243 k-points) on 16 vCPUs.", "r²SCAN relaxation, 2 runs (spin-polarised): 42 s (11 atoms, 243 k-points, 8 steps) and 79 s (22 atoms, 120 k-points, 9 steps) on 16 vCPUs.", "r²SCAN single point (11 atoms, 240 k-points, light settings): 19 s on 4 vCPUs (AMD EPYC).", "r²SCAN single point, 36 runs (spin-polarised): from 9 s (11 atoms, 243 k-points, light settings) to 81 s (22 atoms, 144 k-points, light settings) on 16 vCPUs, summing to 21 min.", "r²SCAN single point with band energies (11 atoms, 576 k-points, bands at 372 k-points, spin-polarised): 2.1 min on 16 vCPUs (Intel Xeon).", "Together these used 8.2 vCPU-hours."]}}